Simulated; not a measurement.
{"formula": "BaMoO4", "space_group": "I4_1/a", "property": "the elastic constants, and the bulk, shear and Young's moduli", "method": {"name": "small strains, starting from the crystal as relaxed in PBE", "program": "our DFT code", "run_in": "PBE", "as_run": ["Our DFT code strained the relaxed crystal, in PBE."], "in_general": "The cell is strained slightly along each independent direction, its atoms are relaxed, and the elastic constants are read from the stresses, in the ground state's own method and magnetic order. The moduli are Hill's means for a dense polycrystal at 0 K. They say how a perfect crystal gives at first, and nothing of when it yields or breaks. Our DFT code, VASP or ABINIT gives the forces and stresses, and our own scripts fit the constants to them. Outside our DFT code they also relax the atoms, and they correct VASP's stress for its cutoff."}, "notes": ["Our DFT code strained the relaxed crystal, in PBE."], "structure": {"origin_choice": 2, "cell": {"a": 5.66, "c": 12.93}, "sites": [["Ba", "4a", 0, 0.25, 0.125], ["Mo", "4b", 0, 0.25, 0.625], ["O", "16f", 0.1182, 0.0165, 0.7017]], "relaxed_in": "PBE", "starting_structure": "a measured one from the Crystallography Open Database"}, "values": {"bulk_modulus_in_GPa": 55, "shear_modulus_in_GPa": 23, "Young's_modulus_in_GPa": 61}, "notes_on_the_results": {"notes": ["Elastic constants in GPa (atoms relaxed under strains of about 1%, x along a and y in the plane of a and b): C₁₁ = 87.0, C₁₂ = 46.1, C₁₃ = 39.1, C₃₃ = 77.1, C₄₄ = 25.0, C₆₆ = 27.6, C₁₆ = −9.1.", "A polycrystal, by Hill's mean: bulk modulus 55.3 GPa, shear modulus 23.1 GPa, Young's modulus 60.7 GPa, Poisson's ratio 0.32."]}, "run_times": {"this_calculation": ["Our DFT code, PBE relaxation in a fixed cell for the elastic constants, 4 runs (12 atoms, 5×5×5 k-mesh, 6 steps): 11 to 20 s each on 16 vCPUs (AMD EPYC), summing to 56 s.", "Our DFT code, PBE relaxation in a fixed cell for the elastic constants (12 atoms, 5×5×5 k-mesh, 3 steps): 10 s on 4 vCPUs (AMD EPYC).", "Together these used 16 vCPU-minutes."]}}